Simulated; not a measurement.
{"fragment": "NiCl", "formula": "NiCl", "face": "Ni(111)", "about": "Part of a network of reactions for the thermal atomic layer deposition of Ni on itself. The slab was cut from the crystal at rev-vdW-DF2's lattice (a = 3.497 Å), and is 6.1 Å thick, with its lowest 50% of atoms held. It's a magnet in rev-vdW-DF2, with up to 0.7 μB on an atom, and the learned potentials that proposed its structures take no spin. In rev-vdW-DF2's tests of this slab with Cl, CO and an adatom, a finer k-mesh than the energies' moved an energy of adsorption by up to 0.01 eV (0.8%), a wider cell (where the site was the same) by 0.007 eV (0.4%), and more held layers by 0.01 eV (0.6%), where the percentages are of those energies' mean size. r²SCAN+rVV10 makes the clean slab a stronger magnet than rev-vdW-DF2 does (0.81 μB an atom against 0.65), and can stand apart on it: counted from CH₄ and H₂, it puts a C atom 0.48 eV higher, against at most 0.13 on the pure metals without spin.", "method": "Plane-wave PAW DFT. rev-vdW-DF2 made the structures and vibrations, from starts that learned potentials proposed, and r²SCAN+rVV10, optB88-vdW and RPBE are single points on those structures. optB88-vdW is close kin to rev-vdW-DF2, so their agreement shows little, and RPBE has no dispersion, so it binds large fragments too weakly. A star marks what is adsorbed. Each fragment is alone in its cell on a clean face, where a film that grows is crowded and rough. Energies are electronic, with no zero-point energy unless they say so. The slab is Ni64, with its lowest 32 atoms held, in a cell of 0.85 nm² by 22.5 Å, with a dipole correction. Its k-mesh is 2×2 shifted for structures and 3×3 shifted for energies, which are extrapolated from a Gaussian smearing of 0.2 eV. Each energy had a search for lower electronic states. rev-vdW-DF2's also tested for a magnet, and the other methods have spin only where it found one. Free molecules and solids were relaxed in rev-vdW-DF2 too, in cells and meshes of their own, and each method has one cutoff for them and the slab. Atoms count as bonded within 1.22 times the sum of their covalent radii plus 0.1 Å, and hollows of different stacking aren't told apart. Wavenumbers are with the slab held still, so by the reduced mass the stretch of a bond to one of its atoms is too low, by up to about half where that atom is much the lighter.", "search": "The learned potential PET-MAD relaxed 40 starts, which were made by docking it at random sites. It then tried 16 changes to the lowest. Another learned potential relaxed 48 more starts. DFT relaxed 2 of the proposed structures.", "known_errors": ["Against 9 binding energies of H, O and small molecules on Ru, Rh and Ir, derived from measurements, the mean absolute error was 0.33 eV (29% of the mean size) in rev-vdW-DF2, 0.49 (43%) in r²SCAN+rVV10, 0.33 (29%) in optB88-vdW and 0.29 (25%) in RPBE. In rev-vdW-DF2, all of them were too strong. RPBE's error is mostly that of NH₃ and two alkanes, which it binds too weakly or not at all. In rev-vdW-DF2, 7 differences between them of over 0.2 eV (0.61 on average) were 25% off, and 100% had the right sign. So rev-vdW-DF2 missed our pass mark (0.2 eV and 25%, with differences under 50% off and 85% right in sign). Trends between faces are barely tested. No measured case had a halogen, a precursor or a large ligand, or was on Mo or a compound.", "In all 26 whole reactions that were checked against tabulated enthalpies (of metal halides, carbonyls and RuO₄), all four methods put the way from the gaseous precursor to the film too far uphill, by a mean 1.6 to 1.9 eV a molecule (47% to 57% of the mean size). Their spread doesn't show this error, and how it's shared among the steps is unknown.", "A random 75 early fragments were searched again, about three times as hard and from another seed. In rev-vdW-DF2 that found a state over 0.1 eV lower (3% of a mean formation energy) in 6 of them, by at most 0.8 eV. The larger ones among them had had about 50 to 65 starts on PET-MAD, where later ones have 112."], "first_starts_that_became_something_else_on_PET-MAD": {"Ni* + Cl*": 2}, "formation_energy_eV": {"reaction": "Ni(solid) + HCl(g) → NiCl* + 0.5 H2(g)", "rev-vdW-DF2": -0.22, "r²SCAN+rVV10": -0.4, "optB88-vdW": -0.33, "RPBE": 0.09, "range": "0.49 eV, 188% of their mean size (0.18 eV without RPBE)", "signs": "differ, but only by RPBE's"}, "in_rev-vdW-DF2": {"bonded": "Ni to 3 Ni; Cl to 1 Ni", "bonds_to_the_slab_Å": {"Ni1–Ni(s)": [2.27, 2.27, 2.47], "Cl2–Ni(s)": [2.3]}, "own_bonds_Å": {"Ni1–Cl2": 2.17}, "bader_charge_e": -0.19, "bader_charges_e": {"Ni1": 0.28, "Cl2": -0.47}, "work_function_eV": {"clean": 5.33, "with_it": 5.27}, "d_band_centre_of_the_bonded_atoms_when_clean_eV": -1.46, "moment_of_the_cell_μB": {"clean": 41.45, "with_it": 42.19}, "largest_move_of_a_slab_atom_Å": 0.17, "wavenumbers_cm-1": "51 64 120 165 208 287", "structure_Å": "Ni1 0.00 0.00 1.78; Cl2 0.00 2.07 2.43; Ni(s) -1.30 0.34 -0.05; Ni(s) 0.00 -1.78 0.06; Ni(s) 1.30 0.34 -0.05; Ni(s) 0.00 2.48 0.17"}, "run_times": ["a search for a fragment's poses with the learned potential PET-MAD (66 atoms): 106 s on 16 vCPUs (AMD EPYC).", "relaxations with a learned potential, and not DFT (66 atoms): 5 s on one shared H100.", "rev-vdW-DF2 relaxation of a slab, 3 runs (64 to 66 atoms): 78 to 365 s each on 16 vCPUs (AMD EPYC, Intel Xeon).", "rev-vdW-DF2 single point on a slab, with a search for lower electronic states, 3 runs (64 to 66 atoms): 129 to 168 s each on 16 vCPUs (AMD EPYC, Intel Xeon).", "r²SCAN+rVV10 single point on a slab, with a search for lower electronic states, 2 runs (64 to 66 atoms): 534 to 550 s each on 16 vCPUs (Intel Xeon).", "optB88-vdW single point on a slab, with a search for lower electronic states, 2 runs (64 to 66 atoms): 158 to 197 s each on 16 vCPUs (AMD EPYC).", "RPBE single point on a slab, with a search for lower electronic states, 2 runs (64 to 66 atoms): 137 to 316 s each on 16 vCPUs (AMD EPYC, Intel Xeon).", "rev-vdW-DF2 force constants of an adsorbate by finite differences in the DFT code (66 atoms): 258 s on 16 vCPUs (AMD EPYC)."]}